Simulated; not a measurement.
{"series": "on α-cristobalite SiO₂(101) with 4.9 single silanols per nm²: first NiL₂ binds at O–H and loses L as HL; and in this step H₂O replaces the grafted group's L with OH, releasing HL, helped by one H₂O from the gas, which passes the proton on", "what_changes": "the ligand L", "about": "These values are gathered from the members' own records, and the series may have further members that aren't given here. A pair of members is compared in the methods that have both. The methods disagree on it if two put it in opposite orders, each by more than any stated margin, and it's otherwise too close to tell if one is within that margin. Signs are counted likewise. A percentage is null where the mean size is within the margin. Agreement between methods doesn't show that they're right.", "quantities": [{"quantity": "the barrier from the lowest earlier minimum on the surface to the saddle, in eV", "methods_and_checks": ["Plane-wave PAW DFT on slabs in the DFT code, with no zero-point terms. A learned potential proposed the structures, r²SCAN+rVV10 converged them, and any other method is a single point on those. This sort of step missed our check against measurements. Against 4 measured apparent activation energies, of silanes with silica's OH and of water with Al–CH₃, with zero-point terms added, r²SCAN+rVV10 was off by 0.27 eV on average (31% of their mean size), and too low in 2. On the same structures the error was 0.26 eV (30%) in HSE06-D3(BJ), 0.28 eV (33%) in rev-vdW-DF2, 0.48 eV (56%) in RPBE. Of 5 differences over 0.3 eV between those cases, r²SCAN+rVV10 had the right sign in 3, and was off by 0.45 eV (55%) on average. One reference was measured in supercritical CO₂, and one is our slope through two measured rates. No barrier of a metal precursor, or on a nitride, was checked. As a rough test of energies, one molecule's ligand exchanges in r²SCAN+rVV10 released this share of a whole cycle's measured heat, which includes the film's condensation: 72% for Al₂O₃. RPBE has no dispersion term, so can put a state that dispersion binds, as it does a large adsorbed molecule, far too high. The methods' agreement is therefore also counted without it."], "members": [{"member": "Cp", "note": "Its own record lists a doubt.", "r²SCAN+rVV10": 1.79, "HSE06-D3(BJ)": 2.27, "rev-vdW-DF2": 1.3, "RPBE": 1.4, "ωB97M-V": 2.38}, {"member": "acac", "note": "The path rises with no saddle."}, {"member": "iPr-amd", "note": "Its own record lists a doubt. ", "r²SCAN+rVV10": 0.74, "HSE06-D3(BJ)": 0.57, "rev-vdW-DF2": 1.27, "RPBE": 0.53, "ωB97M-V": 0.71}], "agreement": {"margin": 0.03, "all methods but RPBE": {"on_each_member's_sign": {"agree": 2, "disagree": 0}, "on_each_pair's_order": {"agree": 0, "disagree": 0, "too_close_to_tell": 1}}, "all methods": {"on_each_member's_sign": {"agree": 2, "disagree": 0}, "on_each_pair's_order": {"agree": 0, "disagree": 0, "too_close_to_tell": 1}}, "HSE06-D3(BJ) against r²SCAN+rVV10": {"on_each_member's_sign": {"agree": 2, "disagree": 0}, "on_each_pair's_order": {"agree": 1, "disagree": 0}, "mean_difference": 0.155, "mean_absolute_difference_as_percent_of_the_mean_size": 25.7, "mean_absolute_difference_in_changes_between_members_as_percent_of_their_mean_size": 61.9}, "rev-vdW-DF2 against r²SCAN+rVV10": {"on_each_member's_sign": {"agree": 2, "disagree": 0}, "on_each_pair's_order": {"agree": 0, "disagree": 0, "too_close_to_tell": 1}, "mean_difference": 0.02, "mean_absolute_difference_as_percent_of_the_mean_size": 40.3, "mean_absolute_difference_in_changes_between_members_as_percent_of_their_mean_size": 97.1}, "ωB97M-V against r²SCAN+rVV10": {"on_each_member's_sign": {"agree": 2, "disagree": 0}, "on_each_pair's_order": {"agree": 1, "disagree": 0}, "mean_difference": 0.28, "mean_absolute_difference_as_percent_of_the_mean_size": 24.5, "mean_absolute_difference_in_changes_between_members_as_percent_of_their_mean_size": 59.0}, "RPBE against r²SCAN+rVV10": {"on_each_member's_sign": {"agree": 2, "disagree": 0}, "on_each_pair's_order": {"agree": 1, "disagree": 0}, "mean_difference": -0.3, "mean_absolute_difference_as_percent_of_the_mean_size": 23.7, "mean_absolute_difference_in_changes_between_members_as_percent_of_their_mean_size": 17.1}}}, {"quantity": "the largest rise on the whole way from the reactants to the products, any desorption included, in eV", "methods_and_checks": ["Plane-wave PAW DFT on slabs in the DFT code, with no zero-point terms. A learned potential proposed the structures, r²SCAN+rVV10 converged them, and any other method is a single point on those. This sort of step missed our check against measurements. Against 4 measured apparent activation energies, of silanes with silica's OH and of water with Al–CH₃, with zero-point terms added, r²SCAN+rVV10 was off by 0.27 eV on average (31% of their mean size), and too low in 2. On the same structures the error was 0.26 eV (30%) in HSE06-D3(BJ), 0.28 eV (33%) in rev-vdW-DF2, 0.48 eV (56%) in RPBE. Of 5 differences over 0.3 eV between those cases, r²SCAN+rVV10 had the right sign in 3, and was off by 0.45 eV (55%) on average. One reference was measured in supercritical CO₂, and one is our slope through two measured rates. No barrier of a metal precursor, or on a nitride, was checked. As a rough test of energies, one molecule's ligand exchanges in r²SCAN+rVV10 released this share of a whole cycle's measured heat, which includes the film's condensation: 72% for Al₂O₃. RPBE has no dispersion term, so can put a state that dispersion binds, as it does a large adsorbed molecule, far too high. The methods' agreement is therefore also counted without it."], "members": [{"member": "Cp", "note": "Its own record lists a doubt.", "r²SCAN+rVV10": 2.56, "HSE06-D3(BJ)": 2.38, "rev-vdW-DF2": 2.49, "RPBE": 1.4, "ωB97M-V": 2.38}, {"member": "acac", "note": "No saddle was found.", "r²SCAN+rVV10": 2.92, "HSE06-D3(BJ)": 2.63, "rev-vdW-DF2": 2.25, "RPBE": 1.12, "ωB97M-V": 2.86}, {"member": "iPr-amd", "note": "Its own record lists a doubt. ", "r²SCAN+rVV10": 2.46, "HSE06-D3(BJ)": 2.14, "rev-vdW-DF2": 2.64, "RPBE": 0.71, "ωB97M-V": 2.21}], "agreement": {"margin": 0.03, "all methods but RPBE": {"on_each_member's_sign": {"agree": 3, "disagree": 0}, "on_each_pair's_order": {"agree": 0, "disagree": 3}}, "all methods": {"on_each_member's_sign": {"agree": 3, "disagree": 0}, "on_each_pair's_order": {"agree": 0, "disagree": 3}}, "HSE06-D3(BJ) against r²SCAN+rVV10": {"on_each_member's_sign": {"agree": 3, "disagree": 0}, "on_each_pair's_order": {"agree": 3, "disagree": 0}, "mean_difference": -0.263, "mean_absolute_difference_as_percent_of_the_mean_size": 9.9, "mean_absolute_difference_in_changes_between_members_as_percent_of_their_mean_size": 30.4}, "rev-vdW-DF2 against r²SCAN+rVV10": {"on_each_member's_sign": {"agree": 3, "disagree": 0}, "on_each_pair's_order": {"agree": 0, "disagree": 3}, "mean_difference": -0.187, "mean_absolute_difference_as_percent_of_the_mean_size": 11.6, "mean_absolute_difference_in_changes_between_members_as_percent_of_their_mean_size": 184.8}, "ωB97M-V against r²SCAN+rVV10": {"on_each_member's_sign": {"agree": 3, "disagree": 0}, "on_each_pair's_order": {"agree": 3, "disagree": 0}, "mean_difference": -0.163, "mean_absolute_difference_as_percent_of_the_mean_size": 6.2, "mean_absolute_difference_in_changes_between_members_as_percent_of_their_mean_size": 41.3}, "RPBE against r²SCAN+rVV10": {"on_each_member's_sign": {"agree": 3, "disagree": 0}, "on_each_pair's_order": {"agree": 2, "disagree": 1}, "mean_difference": -1.57, "mean_absolute_difference_as_percent_of_the_mean_size": 59.3, "mean_absolute_difference_in_changes_between_members_as_percent_of_their_mean_size": 139.1}}}, {"quantity": "the saddle's energy from the gas, in eV", "methods_and_checks": ["Plane-wave PAW DFT on slabs in the DFT code, with no zero-point terms. A learned potential proposed the structures, r²SCAN+rVV10 converged them, and any other method is a single point on those. This sort of step missed our check against measurements. Against 4 measured apparent activation energies, of silanes with silica's OH and of water with Al–CH₃, with zero-point terms added, r²SCAN+rVV10 was off by 0.27 eV on average (31% of their mean size), and too low in 2. On the same structures the error was 0.26 eV (30%) in HSE06-D3(BJ), 0.28 eV (33%) in rev-vdW-DF2, 0.48 eV (56%) in RPBE. Of 5 differences over 0.3 eV between those cases, r²SCAN+rVV10 had the right sign in 3, and was off by 0.45 eV (55%) on average. One reference was measured in supercritical CO₂, and one is our slope through two measured rates. No barrier of a metal precursor, or on a nitride, was checked. As a rough test of energies, one molecule's ligand exchanges in r²SCAN+rVV10 released this share of a whole cycle's measured heat, which includes the film's condensation: 72% for Al₂O₃. RPBE has no dispersion term, so can put a state that dispersion binds, as it does a large adsorbed molecule, far too high. The methods' agreement is therefore also counted without it."], "members": [{"member": "Cp", "note": "Its own record lists a doubt.", "r²SCAN+rVV10": 0.02, "HSE06-D3(BJ)": 0.59, "rev-vdW-DF2": -0.18, "RPBE": 0.78, "ωB97M-V": 0.73}, {"member": "acac", "note": "The path rises with no saddle."}, {"member": "iPr-amd", "note": "Its own record lists a doubt. ", "r²SCAN+rVV10": -0.96, "HSE06-D3(BJ)": -0.76, "rev-vdW-DF2": -0.79, "RPBE": -0.33, "ωB97M-V": -0.7}], "agreement": {"margin": 0.03, "all methods but RPBE": {"on_each_member's_sign": {"agree": 1, "disagree": 1}, "on_each_pair's_order": {"agree": 1, "disagree": 0}}, "all methods": {"on_each_member's_sign": {"agree": 1, "disagree": 1}, "on_each_pair's_order": {"agree": 1, "disagree": 0}}, "HSE06-D3(BJ) against r²SCAN+rVV10": {"on_each_member's_sign": {"agree": 1, "disagree": 0, "too_close_to_tell": 1}, "on_each_pair's_order": {"agree": 1, "disagree": 0}, "mean_difference": 0.385, "mean_absolute_difference_as_percent_of_the_mean_size": 78.6, "mean_absolute_difference_in_changes_between_members_as_percent_of_their_mean_size": 37.8}, "rev-vdW-DF2 against r²SCAN+rVV10": {"on_each_member's_sign": {"agree": 1, "disagree": 0, "too_close_to_tell": 1}, "on_each_pair's_order": {"agree": 1, "disagree": 0}, "mean_difference": -0.015, "mean_absolute_difference_as_percent_of_the_mean_size": 37.8, "mean_absolute_difference_in_changes_between_members_as_percent_of_their_mean_size": 37.8}, "ωB97M-V against r²SCAN+rVV10": {"on_each_member's_sign": {"agree": 1, "disagree": 0, "too_close_to_tell": 1}, "on_each_pair's_order": {"agree": 1, "disagree": 0}, "mean_difference": 0.485, "mean_absolute_difference_as_percent_of_the_mean_size": 99.0, "mean_absolute_difference_in_changes_between_members_as_percent_of_their_mean_size": 45.9}, "RPBE against r²SCAN+rVV10": {"on_each_member's_sign": {"agree": 1, "disagree": 0, "too_close_to_tell": 1}, "on_each_pair's_order": {"agree": 1, "disagree": 0}, "mean_difference": 0.695, "mean_absolute_difference_as_percent_of_the_mean_size": 141.8, "mean_absolute_difference_in_changes_between_members_as_percent_of_their_mean_size": 13.3}}}, {"quantity": "the adsorption energy, in eV", "methods_and_checks": ["Plane-wave PAW DFT on slabs in the DFT code, with no zero-point terms. A learned potential proposed the structures, r²SCAN+rVV10 converged them, and any other method is a single point on those. This sort of step missed our check against measurements. Against 4 measured apparent activation energies, of silanes with silica's OH and of water with Al–CH₃, with zero-point terms added, r²SCAN+rVV10 was off by 0.27 eV on average (31% of their mean size), and too low in 2. On the same structures the error was 0.26 eV (30%) in HSE06-D3(BJ), 0.28 eV (33%) in rev-vdW-DF2, 0.48 eV (56%) in RPBE. Of 5 differences over 0.3 eV between those cases, r²SCAN+rVV10 had the right sign in 3, and was off by 0.45 eV (55%) on average. One reference was measured in supercritical CO₂, and one is our slope through two measured rates. No barrier of a metal precursor, or on a nitride, was checked. As a rough test of energies, one molecule's ligand exchanges in r²SCAN+rVV10 released this share of a whole cycle's measured heat, which includes the film's condensation: 72% for Al₂O₃. RPBE has no dispersion term, so can put a state that dispersion binds, as it does a large adsorbed molecule, far too high. The methods' agreement is therefore also counted without it."], "members": [{"member": "Cp", "note": "Its own record lists a doubt.", "r²SCAN+rVV10": -1.77, "HSE06-D3(BJ)": -1.68, "rev-vdW-DF2": -1.48, "RPBE": -0.62, "ωB97M-V": -1.65}, {"member": "acac", "r²SCAN+rVV10": -1.73, "HSE06-D3(BJ)": -1.46, "rev-vdW-DF2": -1.35, "RPBE": -0.58, "ωB97M-V": -1.61}, {"member": "iPr-amd", "note": "Its own record lists a doubt. ", "r²SCAN+rVV10": -1.7, "HSE06-D3(BJ)": -1.32, "rev-vdW-DF2": -2.05, "RPBE": -0.86, "ωB97M-V": -1.41}], "agreement": {"margin": 0.03, "all methods but RPBE": {"on_each_member's_sign": {"agree": 3, "disagree": 0}, "on_each_pair's_order": {"agree": 1, "disagree": 2}}, "all methods": {"on_each_member's_sign": {"agree": 3, "disagree": 0}, "on_each_pair's_order": {"agree": 1, "disagree": 2}}, "HSE06-D3(BJ) against r²SCAN+rVV10": {"on_each_member's_sign": {"agree": 3, "disagree": 0}, "on_each_pair's_order": {"agree": 2, "disagree": 0, "too_close_to_tell": 1}, "mean_difference": 0.247, "mean_absolute_difference_as_percent_of_the_mean_size": 14.2, "mean_absolute_difference_in_changes_between_members_as_percent_of_their_mean_size": 414.3}, "rev-vdW-DF2 against r²SCAN+rVV10": {"on_each_member's_sign": {"agree": 3, "disagree": 0}, "on_each_pair's_order": {"agree": 1, "disagree": 1, "too_close_to_tell": 1}, "mean_difference": 0.107, "mean_absolute_difference_as_percent_of_the_mean_size": 19.6, "mean_absolute_difference_in_changes_between_members_as_percent_of_their_mean_size": 1042.9}, "ωB97M-V against r²SCAN+rVV10": {"on_each_member's_sign": {"agree": 3, "disagree": 0}, "on_each_pair's_order": {"agree": 2, "disagree": 0, "too_close_to_tell": 1}, "mean_difference": 0.177, "mean_absolute_difference_as_percent_of_the_mean_size": 10.2, "mean_absolute_difference_in_changes_between_members_as_percent_of_their_mean_size": 242.9}, "RPBE against r²SCAN+rVV10": {"on_each_member's_sign": {"agree": 3, "disagree": 0}, "on_each_pair's_order": {"agree": 1, "disagree": 1, "too_close_to_tell": 1}, "mean_difference": 1.05, "mean_absolute_difference_as_percent_of_the_mean_size": 60.4, "mean_absolute_difference_in_changes_between_members_as_percent_of_their_mean_size": 442.9}}}, {"quantity": "the reaction energy, in eV", "methods_and_checks": ["Plane-wave PAW DFT on slabs in the DFT code, with no zero-point terms. A learned potential proposed the structures, r²SCAN+rVV10 converged them, and any other method is a single point on those. This sort of step missed our check against measurements. Against 4 measured apparent activation energies, of silanes with silica's OH and of water with Al–CH₃, with zero-point terms added, r²SCAN+rVV10 was off by 0.27 eV on average (31% of their mean size), and too low in 2. On the same structures the error was 0.26 eV (30%) in HSE06-D3(BJ), 0.28 eV (33%) in rev-vdW-DF2, 0.48 eV (56%) in RPBE. Of 5 differences over 0.3 eV between those cases, r²SCAN+rVV10 had the right sign in 3, and was off by 0.45 eV (55%) on average. One reference was measured in supercritical CO₂, and one is our slope through two measured rates. No barrier of a metal precursor, or on a nitride, was checked. As a rough test of energies, one molecule's ligand exchanges in r²SCAN+rVV10 released this share of a whole cycle's measured heat, which includes the film's condensation: 72% for Al₂O₃. RPBE has no dispersion term, so can put a state that dispersion binds, as it does a large adsorbed molecule, far too high. The methods' agreement is therefore also counted without it."], "members": [{"member": "Cp", "note": "Its own record lists a doubt.", "r²SCAN+rVV10": 0.71, "HSE06-D3(BJ)": 0.63, "rev-vdW-DF2": 0.95, "RPBE": 0.73, "ωB97M-V": 0.59}, {"member": "acac", "r²SCAN+rVV10": 1.19, "HSE06-D3(BJ)": 1.17, "rev-vdW-DF2": 0.9, "RPBE": 0.54, "ωB97M-V": 1.26}, {"member": "iPr-amd", "note": "Its own record lists a doubt. ", "r²SCAN+rVV10": 0.76, "HSE06-D3(BJ)": 0.82, "rev-vdW-DF2": 0.59, "RPBE": -0.15, "ωB97M-V": 0.8}], "agreement": {"margin": 0.03, "all methods but RPBE": {"on_each_member's_sign": {"agree": 3, "disagree": 0}, "on_each_pair's_order": {"agree": 1, "disagree": 2}}, "all methods": {"on_each_member's_sign": {"agree": 2, "disagree": 1}, "on_each_pair's_order": {"agree": 1, "disagree": 2}}, "HSE06-D3(BJ) against r²SCAN+rVV10": {"on_each_member's_sign": {"agree": 3, "disagree": 0}, "on_each_pair's_order": {"agree": 3, "disagree": 0}, "mean_difference": -0.0133, "mean_absolute_difference_as_percent_of_the_mean_size": 6.0, "mean_absolute_difference_in_changes_between_members_as_percent_of_their_mean_size": 29.2}, "rev-vdW-DF2 against r²SCAN+rVV10": {"on_each_member's_sign": {"agree": 3, "disagree": 0}, "on_each_pair's_order": {"agree": 1, "disagree": 2}, "mean_difference": -0.0733, "mean_absolute_difference_as_percent_of_the_mean_size": 26.3, "mean_absolute_difference_in_changes_between_members_as_percent_of_their_mean_size": 110.4}, "ωB97M-V against r²SCAN+rVV10": {"on_each_member's_sign": {"agree": 3, "disagree": 0}, "on_each_pair's_order": {"agree": 3, "disagree": 0}, "mean_difference": -0.00333, "mean_absolute_difference_as_percent_of_the_mean_size": 8.6, "mean_absolute_difference_in_changes_between_members_as_percent_of_their_mean_size": 39.6}, "RPBE against r²SCAN+rVV10": {"on_each_member's_sign": {"agree": 2, "disagree": 1}, "on_each_pair's_order": {"agree": 1, "disagree": 2}, "mean_difference": -0.513, "mean_absolute_difference_as_percent_of_the_mean_size": 59.4, "mean_absolute_difference_in_changes_between_members_as_percent_of_their_mean_size": 193.8}}}]}